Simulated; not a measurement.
{"formula": "HfO2", "space_group": "Pbca", "property": "point defect", "of": {"defect": "Al on Hf's site"}, "method": {"name": "DD-RSH-CAM supercell at one k-point, with the atoms relaxed from where r²SCAN left them after a search in PBEsol, and corrected for its size, with r²SCAN's changes of energy in a larger supercell of 192 atoms", "program": "VASP 6.6.1, with our DFT code for the band gap and the permittivities, and pydefect 0.10.1 for the correction", "known_error": "Four deep acceptors' levels were 0.4 to 1.2 eV deeper than measured; those tests had no larger supercell and no relaxation in the hybrid."}, "notes": ["Charges from +3 to −1 were calculated, in a supercell of 96 atoms whose images lie 10.5 Å apart. There, at one mean-value k-point, away from Γ, VASP relaxed 50 defect structures with PBEsol, and then, with r²SCAN, the best at each charge that the defect held. A relaxation stops, often at its first step in the second functional, once it is predicted to gain under 4 meV more in the first or 8 meV in the second, and that gain is counted. One that runs out of steps may have up to 50 meV left. The size correction (after Kumagai and Oba) uses a static permittivity of 19 to 23 by axis.", "The remaining notes are on the crystal's structure and ground state.", "The measured crystal that matches it was made under high pressure, and may be only metastable at normal pressure.", "A real form can lie above another if it is made at high pressure or temperature. DFT can also misrank two forms, as r²SCAN puts rutile above anatase, and hcp Co above bcc.", "The gap in r²SCAN is typically 20 to 30% too narrow, by our tests."], "caution": "Some of these results are doubtful; see the notes after them.", "values": {"host_band_gap_eV": 7.0, "stable_charges": [3, 1, -1], "transition_levels": [{"charges": "+3/+1", "above_valence_band_eV": 1.32, "below_conduction_band_eV": 5.67}, {"charges": "+1/-1", "above_valence_band_eV": 2.27, "below_conduction_band_eV": 4.72}]}, "structure": {"cell": {"a": 5.063, "b": 10.012, "c": 5.23}, "sites": [["Hf", "8c", 0.2453, 0.1155, 0.0351], ["O", "8c", 0.0023, 0.0229, 0.7385], ["O", "8c", 0.1275, 0.7102, 0.3742]], "relaxed_in": "r²SCAN", "starting_structure": "a measured one from the Crystallography Open Database"}, "ground_state": {"method": "r²SCAN", "program": "our DFT code", "energy_above_hull_meV_per_atom": 15, "magnetic_order": "none"}, "notes_on_the_results": {"notes": ["VASP then relaxed the perfect cell and five of the defect's structures in DD-RSH-CAM, on the same lattice. The perfect cell's atoms moved by up to 0.05 Å, which gained 0.10 eV, and the defect's structures were given the same moves beforehand. The valence-band top is the perfect cell's highest level, moved by r²SCAN's step from its k-point to the true top, and the gap of 7.0 eV is DD-RSH-CAM's by our DFT code. These values leave out spin–orbit coupling, which hardly changes the ground state's gap. DD-RSH-CAM's share of exact exchange falls from 100% at short range to 21% at long range, which is the inverse of the crystal's electronic permittivity, and is half way between at 0.3 Å. Where a band edge is made of d levels whose shell isn't full, DD-RSH-CAM's gap can be far too wide: by 1 to 3 eV in the monoxides from MnO to NiO (Liu et al., 2020, J. Phys.: Condens. Matter 32, 015502). In our tests it is 0.7 eV too wide in TiO₂, whose shell is empty, and in LiCoO₂, whose cobalt has no moment, it is 6.5 eV where HSE06 gives 4.2.", "With r²SCAN, VASP also relaxed the states that are stable or nearly so in a larger supercell, of 192 atoms whose images lie 14.2 Å apart, and corrected them likewise. That changed their energies by +0.06 eV at +3, +0.08 eV at +2, −0.03 eV at +1, 0.00 eV at 0 and +0.02 eV at −1. DD-RSH-CAM wasn't run in that cell, and its energies at those charges are given the same changes.", "As the Fermi level rises through the gap, the defect's charge goes from +3 to +1, then −1. (+3/+1) lies 1.32 eV above the valence-band top and 5.67 eV below the conduction-band bottom. It takes more than one electron at once (negative U), and there the charge +2 lies 0.39 eV higher. (+1/−1) lies 2.27 eV above the valence-band top and 4.72 eV below the conduction-band bottom. It takes more than one electron at once (negative U), and there the charge 0 lies 0.39 eV higher.", "Counting from the valence-band top, the study from r²SCAN's energies, in HSE06's gap of 6.0 eV, has (+3/+1) at 0.48 eV; (+1/−1) at 1.31 eV. That puts (+3/+1) 5.49 eV and (+1/−1) 4.66 eV below HSE06's conduction-band bottom.", "At a charge of −1, it has 5 O at 1.86 to 2.19 Å, where Hf had 7 O at 2.04 to 2.21 Å (of which 2 O are now 2.45 to 2.59 Å away), and lies 0.3 Å off the site. At a charge of +1, it has 5 O at 1.86 to 1.91 Å, where Hf had 7 O at 2.04 to 2.21 Å (of which 2 O are now 2.52 to 2.82 Å away), and lies 0.6 Å off the site, and one O atom has moved 1.2 Å off its site. At a charge of +3, it has 6 O at 1.78 to 2.17 Å, where Hf had 7 O at 2.04 to 2.21 Å (of which 2 O are now 2.86 to 2.96 Å away), and lies 0.9 Å off the site, and one O atom has moved 1.8 Å off its site.", "The defect's own relaxation in DD-RSH-CAM gained 0.18 eV at +3, 0.13 eV at +2, 0.07 eV at +1, 0.32 eV at 0 and 0.05 eV at −1.", "The following capture's numbers are only for information, and aren't settled, since one of its two states isn't counted as stable. At a charge of 0 the defect can capture an electron from the conduction-band bottom, which frees 5.11 eV. The atoms then move, by 3.4 amu^½ Å in mass-weighted distance, and give 1.54 eV to phonons, so the emission peaks at 3.57 eV. Of that relaxation, 0.34 eV is the correction for the cell's size, mostly for the ions' polarisation beyond it. The motion and its forces are only those within the cell. By the forces that set off that motion, the phonons' mean energy is 53 meV, and so the Huang–Rhys factor is 29. That makes the band 0.67 eV wide at half its height in the cold, and 0.76 eV at 300 K. The two states' parabolas cross 2.1 eV up, which is the classical barrier to capture without light. Any error in DD-RSH-CAM's gap passes into these energies. This capture is at the level (0/−1), 1.88 eV above the valence-band top and 5.11 eV below the conduction-band bottom. That isn't among the levels above, since the state at a charge of 0 misses being stable by 0.39 eV where it comes nearest. In that state, with one unpaired electron and 79% of the atoms' spin on one O, it has 5 O at 1.89 to 2.03 Å, where Hf had 7 O at 2.04 to 2.21 Å (of which 2 O are now 2.40 to 2.48 Å away), and lies 0.3 Å off the site.", "This Al has no valence electron left to give once the defect's charge is −1, so at +1 and +3 the further holes are on the host's atoms, some of which may have formed a new bond. Only the nearest neighbours are listed, so longer bonds may be left out.", "In the study in r²SCAN, the last hole at a charge of +3 is bound hardly more deeply, if at all, than one that traps itself in the perfect crystal, which gains 0.63 eV with its self-interaction avoided. So it may belong or pass to the host, and that charge may not be stable.", "The remaining notes are on the crystal's structure and ground state.", "The crystal lies 15 meV per atom above another structure of this formula, a measured one (COD 1528988) in space group P2_1/c."]}, "run_times": {"this_property": ["Our DFT code, r²SCAN DFPT permittivity and Born charges with their ground state (24 atoms, 48 k-points, further k-points of its own for the field's response): 28 s on 16 vCPUs (AMD EPYC).", "Our DFT code, RPA@r²SCAN dielectric matrix at one q-point with its ground state (24 atoms, 4 k-points, 1,106 empty bands, 150 eV screening cutoff): 46 s on 16 vCPUs (AMD EPYC).", "Our DFT code, DD-RSH-CAM single point (24 atoms, 18 k-points): 65 s on 16 vCPUs (AMD EPYC).", "Our DFT code, DD-RSH-CAM's screened stand-in single point with band energies (24 atoms, 18 k-points, bands at 8 k-points): 2.7 min on 16 vCPUs (AMD EPYC).", "Our DFT code, r²SCAN single point (24 atoms, 48 k-points): 27 s on 4 vCPUs (AMD EPYC 7R43).", "Our DFT code, HSE06 single point with band energies (24 atoms, 18 k-points, bands at 8 k-points): 4.3 min on 16 vCPUs (Intel Xeon).", "Our DFT code, r²SCAN single point with band energies (24 atoms, 64 k-points, bands at 4 k-points): 20 s on 4 vCPUs (AMD EPYC).", "Our DFT code, r²SCAN DFPT Γ-point phonons, permittivity and Born charges with their ground state (24 atoms, 48 k-points, further k-points of its own for the field's response): 2.5 min on 4 vCPUs (AMD EPYC 9R05).", "pydefect, finite-size charge corrections, 61 runs: 2 to 3 s each on 4 vCPUs, summing to 2.9 min.", "Its runs, timed or not, include those on the perfect crystal, and the semilocal search for the defect's structures."]}}